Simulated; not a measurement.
{"formula": "La5FeRe3O16", "space_group": "P-1", "property": "magnetic ground state among collinear orders", "method": {"name": "r²SCAN+U (U = 2.5 eV on Fe)", "program": "dft", "known_error": "On oxides and halides with a U in our tests, it told rightly whether a magnet has a net moment or is an antiferromagnet in 158 of 184, missed measured ordered moments by 0.3 μB on average, and gave an order to 10 of 11 that really have none. Its competing phases and elements may have used one too. Put on one zero, their energies agreed within 0.13 meV per atom in nine of ten, but about one magnetic run in fifty ended in another state."}, "notes": ["The moments are spins alone, and a site's is that within a sphere whose radius is about 0.4 of its atom's shortest bond. That holds only a third to three quarters of a 4d or 5d ion's spin.", "A label such as Re1 counts that element's sites, in the structure's order.", "The values with spin–orbit coupling rest on a further run, with no atom moved and the spins started along c. All the others leave it out.", "The magnetic orders were compared without spin–orbit coupling, which is strong on Re, and can change which is lowest."], "caution": "Some of these results are doubtful; see the notes after them.", "values": {"magnetic_order": "ferrimagnetic", "kind_of_order_is_decided_in_this_method": false, "net_moment_μB_per_formula_unit": 2.0, "magnetisation_T": 0.072, "site_moments_μB": {"Fe": 3.43, "Re1": -0.84, "O1": -0.06}, "with_spin_orbit": {"sizes_of_spin_moments_μB": {"Fe": 3.43, "Re": {"from": 0.0, "to": 0.82}}, "net_spin_moment_μB_per_formula_unit": 2.05}, "without_it_on_the_same_k_points": {"sizes_of_spin_moments_μB": {"Fe": 3.44, "Re": {"from": 0.0, "to": 0.84}}, "net_spin_moment_μB_per_formula_unit": 2.0}, "list_of_orders": [{"order": "spins opposed in all of the Fe–Re1 pairs at 3.99 Å, all at 4.03 Å and all of the Fe–Fe pairs at 10.15 Å", "energy_meV_per_magnetic_atom": -29}, {"order": "the ground state's order (spins opposed in all of the Fe–Re1 pairs at 3.99 Å, all at 4.03 Å and none of the Fe–Fe pairs at 10.15 Å)", "energy_meV_per_magnetic_atom": -29}, {"order": "spins opposed in none of the Fe–Re1 pairs at 3.99 Å, all at 4.03 Å and all of the Fe–Fe pairs at 10.15 Å", "energy_meV_per_magnetic_atom": -19.7}, {"order": "parallel spins", "energy_meV_per_magnetic_atom": 0}]}, "structure": {"cell": {"a": 5.638, "b": 5.635, "c": 10.271, "alpha": 93.43, "beta": 93.66, "gamma": 90.18}, "sites": [["La", "1a", 0, 0, 0], ["La", "2i", 0.0247, 0.5136, 0.698], ["La", "2i", 0.4959, 0.9677, 0.2946], ["Fe", "1h", 0.5, 0.5, 0.5], ["Re", "1b", 0, 0, 0.5], ["Re", "2i", 0.4446, 0.4449, 0.1037], ["O", "2i", 0.0738, 0.0725, 0.684], ["O", "2i", 0.1948, 0.6976, 0.5029], ["O", "2i", 0.2227, 0.2264, 0.1738], ["O", "2i", 0.2342, 0.7035, 0.1339], ["O", "2i", 0.283, 0.1798, 0.4646], ["O", "2i", 0.302, 0.7714, 0.8664], ["O", "2i", 0.306, 0.3099, 0.9359], ["O", "2i", 0.4539, 0.4546, 0.7032]], "relaxed_in": "r²SCAN+U (U = 2.5 eV on Fe)", "starting_structure": "a measured one from the Crystallography Open Database"}, "ground_state": {"method": "r²SCAN+U", "program": "dft", "energy_above_hull_meV_per_atom": 16}, "notes_on_the_results": {"notes": ["By their coarse meshes of k-points, the list's energies can be several meV off.", "The magnetic order is undecided, since the lowest states are too close to rank with confidence. One of them has opposed spins and no net moment, and the values are for another. Spins are opposed in all of the Fe–Re1 pairs at 3.99 Å and in none of the Fe–Fe pairs at 5.64 Å. The pairs that O bridges at over 140° are Fe–O–Re at 3.99 Å (149 to 156°), all opposed.", "No state is clearly lower than this one, of those found from 13 collinear starts. The list's distances and energies, per magnetic atom, are from rougher runs with fewer k-points, on the structure relaxed from parallel spins. With the two compared states relaxed and with the full k-points, this state lies 51 meV per magnetic atom below parallel spins. The list leaves out further states, from −19.6 up. The atoms that count as magnetic here are all of the Fe and 1/3 of the Re.", "The electrons with a U may settle in several states, and this is the lowest that a search found in this cell.", "The crystal has moments on Re, which has no U, and in our tests on such compounds the gap in r²SCAN+U was typically a third of HSE06's."]}}